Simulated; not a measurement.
{"formula": "CsLuMgSe3", "space_group": "Cmcm", "property": "effective masses", "method": {"name": "r²SCAN+rVV10 without spin–orbit coupling or phonons, as the bare bands' conductivity masses, averaged over each edge's carriers at 300 K", "program": "The DFT code and BoltzTraP2 26.3.1", "known_error": "In our tests against HSE06 with spin–orbit coupling, r²SCAN's mean masses were 8% off for the electrons of 12 semiconductors and 13% off for the holes of nine, which were mostly too light."}, "notes": ["A carrier's mass is the harmonic mean over directions.", "The distance to the next band is the least at one k-point, among the states within 0.1 eV of the edge.", "Coordinates of k are in the reciprocal axes of the conventional cell.", "The remaining notes are on the crystal's structure and ground state.", "The gap in r²SCAN+rVV10 is typically 20 to 30% too narrow, by our tests."], "values": {"electron_mass_mₑ": 0.51, "electron_masses_by_direction_mₑ": {"along a": 0.24, "along c": 1.1, "along b": 1.2}, "electron_density_of_states_mass_mₑ": 0.69, "effective_density_of_conduction_states_at_300_K_per_cm3": 1.4e+19, "conduction_bottom_at": "zone-boundary point k = (0, 1, 0)", "distance_to_the_next_conduction_band_eV": 0.3, "hole_mass_mₑ": 0.96, "hole_masses_by_direction_mₑ": {"along a": 0.43, "along c": 1.8, "along b": 4.2}, "hole_density_of_states_mass_mₑ": 1.6, "effective_density_of_valence_states_at_300_K_per_cm3": 4.9e+19, "valence_top_at": "Γ", "distance_to_the_next_valence_band_eV": 0.0}, "structure": {"cell": {"a": 4.164, "b": 15.82, "c": 10.932}, "sites": [["Cs", "4c", 0, 0.2604, 0.25], ["Lu", "4a", 0, 0, 0], ["Mg", "4c", 0, 0.5408, 0.25], ["Se", "4c", 0, 0.9465, 0.25], ["Se", "8f", 0, 0.3828, 0.5484]], "relaxed_in": "r²SCAN+rVV10", "starting_structure": "a calculated one, made by putting other elements into a structure from the Materials Project or the Crystallography Open Database and relaxing it with the learned potential PET-OMat"}, "ground_state": {"method": "r²SCAN+rVV10", "program": "dft", "energy_above_hull_meV_per_atom": 11, "magnetic_order": "none"}, "run_times": {"this_property": ["r²SCAN+rVV10 single point with band energies, 6 runs (12 atoms, 48 k-points): from 9 s (bands at 34 k-points) to 27 s (bands at 195 k-points) on 16 vCPUs (Intel Xeon), summing to 2.1 min.", "BoltzTraP2, band interpolation and Boltzmann transport (12 atoms, 7 bands, 699 irreducible k-points): 11 s on 4 vCPUs (AMD EPYC).", "Together these used 34 vCPU-minutes."]}}